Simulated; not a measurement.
{"formula": "Sr3W5N12", "space_group": "Ia-3d", "property": "relaxed structure and formation energy", "method": {"name": "r²SCAN", "program": "our DFT code", "known_error": "On compounds other than oxides and halides in our tests, it missed measured formation enthalpies by 0.06 eV per atom and volumes by 1.6% on average. Its competing phases and elements may have used any of our builds. Put on one zero, their energies agreed within 0.13 meV per atom in nine of ten, but about one magnetic run in fifty ended in another state."}, "notes": ["A learned potential took the relaxation's first steps, and DFT finished it. No distortion of lower symmetry was looked for, except any that an order of spins or orbitals brings, so the crystal may be unstable against one.", "The values with spin–orbit coupling rest on a further run, with no atom moved. All the others leave it out. In our tests on six compounds, our DFT code and VASP differed by 0.01 eV per atom on average in the coupling's effect on the formation energy.", "The hull is built from a list of measured and predicted phases of these elements, in the same method. Most of those were relaxed by a learned potential and then loosely by DFT, which in a few left the potential's cell as it was.", "In our tests the cohesive energies of 22 transition metals missed by 0.4 eV per atom on average, and a compound carries its elements' errors in proportion.", "A label such as W1 counts that element's sites, in the structure's order.", "The formation energy is relative to fcc Sr (ferromagnetic in r²SCAN, unlike the real metal; the moments lower that metal by about 8 meV per Sr atom), bcc W and N₂ molecules.", "Our list of phases has no other structure of this formula, so none was compared.", "The gap in r²SCAN is typically 20 to 30% too narrow, by our tests."], "values": {"formation_energy_eV_per_atom": -0.791, "energy_above_hull_meV_per_atom": 6, "cohesive_energy_eV_per_atom": 5.93, "band_gap_eV": 1.19, "gap_is_direct": true, "least_direct_gap_eV": 1.19, "density_g_per_cm3": 8.06, "volume_Å3_per_atom": 13.91, "magnetic_order": "none", "formation_energy_with_spin_orbit_eV_per_atom": -0.777, "band_gap_with_spin_orbit_eV": 1.14, "least_direct_gap_with_spin_orbit_eV": 1.16, "dimensions_of_bonding": 3, "is_polar": false, "nearest_neighbours_Å": {"W–N": 1.87, "Sr–N": 2.58}, "neighbours": {"Sr": "8 N (4 at 2.58 and 4 at 2.78 Å)", "W1": "6 N at 2.03 Å [WN₆ octahedron]", "W2": "4 N at 1.87 Å [WN₄ tetrahedron, angles 104 to 112°]", "N": "2 W at 1.87 and 2.03 Å (139° apart) and 2 Sr at 2.58 and 2.78 Å"}, "shortest_distances_of_other_pairs_Å": {"Sr–W": 3.26, "W–W": 3.65, "Sr–Sr": 4.0}, "lowest_mixture_of_other_formulas": [{"formula": "Sr3W2N6", "space_group": "I4/mmm", "share_of_atoms": 0.55, "formation_energy_eV_per_atom": -1.064, "structure_is_by_analogy": true}, {"formula": "W2N3", "space_group": "Cm", "share_of_atoms": 0.375, "formation_energy_eV_per_atom": -0.562, "structure_is_from": "the Materials Project"}, {"formula": "N2", "space_group": "Pa-3", "share_of_atoms": 0.075, "formation_energy_eV_per_atom": -0.016, "structure_is_from": "the Materials Project"}], "energy_above_that_mixture_meV_per_atom": 6}, "structure": {"cell": {"a": 13.057}, "sites": [["Sr", "24c", 0.125, 0, 0.25], ["W", "16a", 0, 0, 0], ["W", "24d", 0.375, 0, 0.25], ["N", "96h", 0.0372, 0.0412, 0.645]], "relaxed_in": "r²SCAN", "before_relaxation": {"source": "a calculated one from the Open Quantum Materials Database", "space_group": "Ia-3d", "cell": {"a": 13.086}, "sites": [["Sr", "24c", 0.125, 0, 0.25], ["W", "16a", 0, 0, 0], ["W", "24d", 0.375, 0, 0.25], ["N", "96h", 0.0368, 0.0421, 0.645]]}}, "notes_on_the_results": {"notes": ["Through its 8 N, Sr shares edges with 4 Sr and 6 W, and corners with 4 W. Through its 6 N, W1 shares edges with 6 Sr, and corners with 6 W (W–N–W 139°). Through its 4 N, W2 shares edges with 2 Sr, and corners with 4 Sr and 4 W (W–N–W 139°).", "The relaxed crystal is itself among the listed phases, one from OQMD.", "No moments survive from a start with parallel spins.", "The band gap is direct, at Γ."]}, "run_times": {"relaxation_and_ground_state": ["The learned potential PET-MAD, first guess at the structure, which DFT may not use (80 atoms): 12 s on 4 vCPUs (AMD EPYC).", "Our DFT code, r²SCAN single point, 2 runs (80 atoms): 20 s (2×2×2 k-mesh, spin-polarised) and 20 s (32 k-points) on 16 vCPUs (Intel Xeon).", "Our DFT code, r²SCAN single point (80 atoms, 2×2×2 k-mesh): 37 s on 4 vCPUs (Intel Xeon).", "Our DFT code, r²SCAN relaxation (80 atoms, 2×2×2 k-mesh, 5 steps): 19 s on 16 vCPUs (Intel Xeon).", "Our DFT code, r²SCAN single point with band energies, 2 runs (80 atoms, 2×2×2 k-mesh): 18 s (bands at 2 k-points) and 20 s (bands at 8 k-points) on 16 vCPUs (Intel Xeon).", "Our DFT code, r²SCAN+SOC single point with band energies, 2 runs (80 atoms, 2×2×2 k-mesh, bands at 4 k-points): 49 to 73 s each on 16 vCPUs.", "Together these used 62 vCPU-minutes."]}}